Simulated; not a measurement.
{"material": "amorphous Nb₅₇Bi₃₃Ti₁₀ oxide", "family": "optical oxide films and glasses", "design": {"base": "Nb", "second": "Ti", "second_percent": 10, "third": "Bi", "third_percent": 33, "fourth": null, "fourth_percent": 0}, "nominal_atomic_percent": {"Bi": 10.58, "Nb": 18.27, "O": 67.95, "Ti": 3.21}, "method": "One cell of this glass, which learned potentials quenched from the melt and DFT then relaxed. One cell's values scatter about the glass's. Springs kept the hot anions from pairing. So fast a quench leaves more disorder than a real glass has, and the composition may really crystallise or unmix. VASP then calculated the cells in r²SCAN+rVV10 at one k-point, without spin. A cell counts as relaxed if no force is over 0.15 eV/Å. A learned potential proposes how the ions follow a strain or a field, and directions in which it slides are pinned. That can leave one cell's modulus a fifth too high. The moduli are Voigt's averages, an upper bound. Neighbours are counted within 1.32 times the cation's usual distance to its three nearest anions, and their means are over the cations. The mean bond length averages each kind of bond's median. The formation energy is from the elements' crystals and molecules, whose runs had their own cutoff and k-meshes, with no correction. The electrons' responses are plain r²SCAN's. The spectrum is of independent electrons on a finer mesh, with the empty bands raised by HSE06's shift. Tauc's line is fitted where α is 30,000 to 200,000 per cm, and no gap is given where it ends well below the cells' lowest transitions. The index is at 633 nm, from ε∞ in a finite field, with that spectrum's dispersion.", "check_against_measurements": {"summary": "Against measurements on dense films and bulk glasses of oxides and oxynitrides, this method's mean error, and its root-mean-square error in a change, were: density 1% low and 5% (45 cases); Young's modulus 18% low and 21% (29 cases); index 1% high and 3% (34 cases); dielectric constant κ 3% low and 37% (76 cases); Tauc gap 13% low and 23% (31 cases, and 1 with no value). Over amorphous materials of all sorts, they were 1% high and 2% for 50 bond lengths, and 1% high and 13% for 53 coordination numbers. No formation energy or thermal conductivity was compared.", "properties": {"density": {"bar": "met", "least_change_taken_as_resolved": "12%"}, "Young's modulus": {"bar": "missed, with an error in a change of 21% (23% among films), against a bar of 11% and 64% for predicting no change", "least_change_taken_as_resolved": "26%"}, "refractive index": {"bar": "missed, with an error in a change of 4.1% among films, against a bar of 3.5% and 19% for predicting no change", "least_change_taken_as_resolved": "7%"}, "dielectric constant κ": {"bar": "missed, with an error in a change of 37% (45% among films), against a bar of 15% and 90% for predicting no change", "least_change_taken_as_resolved": "57%"}, "Tauc gap": {"bar": "missed, with an error in a change of 23%, against a bar of 9% and 39% for predicting no change", "least_change_taken_as_resolved": "26%"}, "mean bond length": {"bar": "missed, with an error in a change of 2.7% among films, against a bar of 2% and 22% for predicting no change", "least_change_taken_as_resolved": "4%"}, "mean coordination number": {"bar": "missed, with an error in a change of 13% (15% among films), against a bar of 10% and 69% for predicting no change", "least_change_taken_as_resolved": "17%"}}}, "atoms_in_the_cell": {"Bi": 11, "Nb": 19, "O": 70, "Ti": 3}, "density_g_per_cm3": 5.78, "youngs_modulus_gpa": 56.786, "mean_coordination": 5.667, "mean_bond_length_angstrom": 2.085, "formation_energy_ev_per_atom": -2.491, "bulk_modulus_gpa": 49.078, "shear_modulus_gpa": 21.721, "failures": [], "structure_from_the_learned_potential": {"cubic_cell_side_angstrom": 11.57, "positions_angstrom": {"Bi": [[2.383, 9.818, 1.096], [4.531, 3.348, 6.615], [4.264, 2.948, 3.013], [6.023, 11.066, 7.507], [0.087, 7.852, 7.001], [2.455, 5.486, 8.934], [9.357, 4.071, 6.963], [4.834, 7.493, 10.597], [7.84, 1.926, 1.855], [7.623, 9.675, 4.714], [1.091, 4.828, 5.382]], "Nb": [[4.384, 7.942, 3.463], [9.882, 0.812, 5.061], [5.257, 0.717, 0.044], [0.498, 2.981, 1.061], [0.996, 1.786, 6.526], [9.503, 8.684, 0.995], [6.566, 4.943, 4.502], [3.0, 9.878, 8.733], [6.885, 1.702, 5.206], [9.877, 6.467, 3.923], [6.773, 7.187, 1.577], [9.488, 3.367, 10.542], [5.205, 7.148, 6.96], [11.278, 6.035, 10.542], [8.145, 7.906, 8.156], [2.692, 1.882, 9.814], [7.44, 10.254, 10.724], [1.435, 6.306, 2.014], [9.735, 11.082, 7.983]], "O": [[10.036, 8.22, 4.488], [9.303, 6.664, 7.656], [8.707, 7.226, 2.234], [0.231, 7.162, 9.26], [0.772, 10.963, 0.208], [0.938, 8.091, 2.389], [5.735, 1.877, 1.584], [3.925, 10.951, 7.482], [10.805, 0.841, 6.914], [8.676, 11.36, 6.323], [7.939, 3.089, 11.413], [6.526, 6.93, 8.446], [10.836, 10.914, 4.46], [7.078, 8.797, 6.674], [4.216, 8.328, 8.123], [8.462, 8.629, 9.844], [5.963, 11.532, 10.022], [0.761, 4.575, 9.867], [1.695, 2.25, 11.322], [5.989, 9.155, 10.291], [6.717, 3.707, 6.015], [10.273, 9.538, 2.331], [1.477, 6.347, 0.193], [6.806, 6.398, 11.564], [1.546, 6.001, 7.07], [4.616, 4.535, 4.676], [1.457, 9.389, 7.957], [6.137, 5.825, 2.782], [3.158, 8.938, 10.451], [4.413, 2.123, 10.684], [6.539, 6.37, 5.697], [2.907, 0.008, 9.816], [1.013, 8.604, 5.107], [6.288, 1.547, 7.046], [10.729, 5.856, 5.528], [3.109, 6.5, 2.844], [4.299, 7.775, 5.347], [8.8, 2.406, 5.688], [2.567, 1.631, 3.011], [4.94, 7.867, 1.25], [2.34, 3.109, 6.014], [8.271, 0.724, 3.896], [11.398, 1.954, 4.672], [3.559, 9.44, 3.149], [4.969, 1.908, 4.744], [9.318, 2.835, 8.77], [9.479, 10.405, 11.476], [6.935, 3.064, 3.582], [1.516, 1.541, 8.284], [4.012, 11.259, 0.846], [11.478, 3.577, 6.702], [9.609, 5.253, 10.056], [6.255, 8.454, 3.455], [11.533, 1.67, 2.197], [10.747, 4.205, 0.491], [8.494, 5.231, 4.194], [3.186, 3.481, 8.819], [7.146, 0.058, 0.575], [10.614, 7.428, 0.228], [1.557, 4.203, 1.993], [4.347, 5.576, 7.332], [11.291, 5.815, 2.891], [1.735, 0.508, 5.429], [8.318, 11.244, 9.181], [9.789, 9.296, 7.581], [11.121, 11.266, 9.277], [6.275, 11.238, 5.253], [10.545, 1.815, 11.221], [7.558, 8.991, 0.814], [1.271, 10.676, 2.91]], "Ti": [[1.157, 0.79, 3.618], [10.899, 11.541, 11.037], [0.163, 9.304, 3.76]]}}, "structure_relaxed_by_dft": {"cubic_cell_side_angstrom": 11.525, "positions_angstrom": {"Bi": [[2.578, 10.008, 0.787], [4.534, 3.462, 6.74], [4.435, 3.107, 3.121], [6.074, 11.047, 7.62], [11.518, 7.908, 7.005], [2.338, 5.568, 8.947], [9.395, 3.966, 6.963], [5.095, 7.385, 10.308], [7.991, 1.991, 2.013], [7.449, 9.586, 4.586], [1.126, 4.966, 5.303]], "Nb": [[4.196, 7.843, 3.365], [9.926, 0.802, 4.995], [5.586, 1.007, 0.002], [0.428, 2.973, 0.942], [1.133, 1.831, 6.403], [9.436, 8.327, 1.215], [6.695, 4.94, 4.655], [2.959, 9.883, 8.743], [6.884, 1.639, 5.31], [9.718, 6.758, 4.119], [6.616, 6.9, 1.666], [9.371, 2.917, 10.271], [5.13, 7.264, 6.853], [10.947, 5.784, 10.292], [8.103, 8.073, 7.986], [2.75, 1.858, 9.743], [7.507, 10.164, 10.955], [1.212, 6.403, 1.854], [9.71, 11.369, 8.055]], "O": [[9.04, 8.056, 5.224], [9.222, 6.741, 7.737], [8.511, 6.914, 2.389], [11.502, 7.096, 9.185], [0.668, 10.803, 0.142], [1.014, 8.328, 1.851], [5.914, 2.191, 1.517], [4.002, 11.149, 7.703], [10.969, 0.731, 6.739], [8.667, 11.5, 6.307], [7.792, 2.569, 11.02], [6.471, 7.134, 8.516], [10.795, 10.905, 4.139], [6.789, 8.844, 6.564], [4.318, 8.503, 8.108], [8.204, 8.77, 9.753], [6.335, 11.503, 10.064], [0.572, 4.482, 9.547], [1.817, 2.396, 11.251], [5.842, 9.248, 10.73], [6.828, 3.736, 6.133], [10.168, 8.675, 2.92], [1.113, 6.125, 0.019], [6.739, 6.331, 11.473], [1.522, 6.179, 7.023], [4.694, 4.639, 4.811], [1.538, 9.342, 7.776], [6.221, 5.397, 2.752], [3.023, 8.813, 10.33], [4.586, 2.017, 10.255], [6.561, 6.398, 5.827], [2.709, 11.47, 9.961], [0.737, 8.486, 4.81], [6.441, 1.597, 7.179], [10.76, 6.05, 5.572], [2.821, 6.479, 2.872], [4.142, 7.73, 5.317], [8.896, 2.447, 5.51], [2.596, 1.899, 2.916], [4.811, 7.505, 1.398], [2.435, 3.233, 5.965], [8.226, 0.7, 3.834], [11.445, 1.971, 4.59], [3.558, 9.417, 3.033], [4.981, 1.973, 4.883], [9.423, 2.224, 8.476], [9.58, 10.007, 0.26], [6.939, 3.019, 3.732], [1.71, 1.511, 8.135], [4.299, 0.04, 0.751], [11.506, 3.596, 6.584], [9.402, 4.755, 9.625], [6.147, 8.127, 3.485], [11.47, 1.668, 2.105], [10.493, 3.993, 0.241], [8.599, 5.25, 4.388], [3.104, 3.578, 8.816], [7.325, 0.071, 0.843], [10.114, 7.018, 0.142], [1.239, 4.271, 1.953], [4.313, 5.699, 7.437], [11.23, 6.183, 2.939], [1.894, 0.593, 5.28], [8.81, 11.336, 9.727], [9.53, 9.539, 7.674], [11.287, 11.146, 9.088], [6.211, 11.272, 5.36], [10.587, 1.59, 11.086], [7.568, 8.756, 1.022], [1.468, 10.809, 2.739]], "Ti": [[1.258, 0.943, 3.482], [10.756, 11.262, 10.845], [0.358, 9.434, 3.42]]}}, "run_times": ["melt and quench on the learned potential PET-MAD-S 1.6 (with VASP's single points, to correct its pressure), 6 runs (96 to 103 atoms): 5,542 to 8,088 s each on 4 vCPUs (AMD EPYC).", "r²SCAN+rVV10 relaxation in VASP, 6 runs (96 to 103 atoms): 737 to 7,111 s each on 16 vCPUs (AMD EPYC, Intel Xeon).", "r²SCAN response to a field in VASP, 4 runs (97 to 103 atoms): 2,073 to 4,106 s each on 16 vCPUs (AMD EPYC).", "r²SCAN response to a field in VASP (again, by damped steps, as the Born charges had missed their sum rule), 4 runs (97 to 103 atoms): 4,421 to 7,419 s each on 16 vCPUs (AMD EPYC).", "r²SCAN+rVV10 force constants in VASP, 4 runs (97 to 103 atoms): 700 to 1,201 s each on 16 vCPUs (AMD EPYC, Intel Xeon).", "r²SCAN+rVV10 elastic constants in VASP, 6 runs (96 to 103 atoms): 1,288 to 2,700 s each on 16 vCPUs (AMD EPYC).", "HSE06 levels in VASP, 4 runs (97 to 103 atoms): 309 to 400 s each on 16 vCPUs (AMD EPYC, Intel Xeon).", "r²SCAN optical spectrum in VASP, 4 runs (97 to 103 atoms): 932 to 1,220 s each on 16 vCPUs (AMD EPYC)."]}